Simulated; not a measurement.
{"formula": "Y2MnPt4Ga3", "space_group": "P-4m2", "property": "altermagnetism and spin splitting", "method": {"name": "r²SCAN", "program": "dft", "known_error": "Its classing of a given order agreed with a second analysis for all 137 antiferromagnets in our tests, so it is as sure as the calculated order and structure."}, "notes": ["In the calculated order, spins are opposed in all of the Mn–Mn pairs at 4.07 Å and in none at 5.76 Å. The real crystal's pattern can be another.", "The values leave out spin–orbit coupling.", "The remaining notes are on the crystal's structure and ground state.", "r²SCAN can give a metal moments that are too large, or that the real one lacks, and can choose the wrong order."], "values": {"is_altermagnet": false, "largest_spin_moment_within_a_sphere_μB": 3.91}, "structure": {"cell": {"a": 4.073, "c": 11.032}, "sites": [["Y", "2g", 0, 0.5, 0.2513], ["Mn", "1a", 0, 0, 0], ["Pt", "1c", 0.5, 0.5, 0.5], ["Pt", "1d", 0, 0, 0.5], ["Pt", "2g", 0, 0.5, 0.8554], ["Ga", "1b", 0.5, 0.5, 0], ["Ga", "2g", 0, 0.5, 0.6334]], "relaxed_in": "r²SCAN", "starting_structure": "a calculated one from the Alexandria database"}, "ground_state": {"method": "r²SCAN", "program": "dft", "energy_above_hull_meV_per_atom": 42, "magnetic_order": "antiferromagnetic"}, "notes_on_the_results": {"notes": ["It isn't an altermagnet, since a translation takes one spin's atoms to the other's, which makes the two spins' bands the same at every k-point. None of the orders that were searched is one."]}}